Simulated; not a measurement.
{"what": "The passage of one V atom through monolayer 1T-TiS₂ with two S vacancies, one in each face and as close as they can be.", "series": ["Metals through monolayer 1T-TiS₂ with two S vacancies, one in each face and as close as they can be (the metal changes)", "V through openings in monolayer 1T-TiS₂ (the opening changes)", "V through sheets with two chalcogen vacancies, one in each face and as close as they can be (the sheet changes)"], "method": "Plane-wave PAW DFT in our DFT code, with a smooth cutoff about 390 eV, Gaussian smearing of 0.05 eV, a dipole correction and a search for lower electronic states at each minimum and top. Structures, and every value that names no other method, are from r²SCAN+rVV10 on a shifted 2×2 k-mesh, at its own lattice constant. The values of HSE06+rVV10, rev-vdW-DF2, RPBE are single points at those structures, and not their own minima or saddles. HSE06's rVV10 has our DFT code's own fitted damping. RPBE has no dispersion. Each value under energies includes the change that r²SCAN+rVV10 gave on a shifted 4×4 k-mesh. The periodic cell is neutral, with one guest, and the sheet free-standing, with no substrate, metal film or field. Energies are static, with no zero-point or thermal terms, and with collinear spin and no spin–orbit coupling.", "search": "The learned potential PET-MAD-S 1.6 proposed the structures: it dropped the atom on up to ten spots of each face (or of one, where they're alike) and put it at 16 random places in the sheet, all within 3.2 Å of the defect's middle, and relaxed 11 ways through, of which 3 had their minima relaxed in DFT. The minima and tops given here were then relaxed in r²SCAN+rVV10, with every atom free and the cell fixed, the tops by a climbing elastic band. The atom was also dropped into the widest channel in r²SCAN+rVV10 itself. The path is the lowest over all those hops, which may be joined through copies by symmetry. Hops that looked far lower than the highest weren't climbed. No path was tried on which the atom stays behind in place of one of the sheet's, so a lower route may exist. The landings and the path were chosen on the coarser k-mesh. In choosing the deepest minimum, two more within 0.15 eV of the lowest were also compared on the finer one.", "lab_check": "The barriers are unchecked, as we found no measured one for a metal's passage through a known opening. Against related measurements, mostly on supported sheets or bulk crystals, r²SCAN+rVV10 missed two of our marks. Taking a top under the free atom's energy plus 0.3 eV as passable, it gave 4 of 5 reported outcomes (3 of them inferred with DFT's help), but not the only one that was blocked, Au at bilayer silica. For K on graphene it gave a binding 46% (0.46 eV) stronger, and a height just over 7% lower, than those on graphite, against marks of 25% and 7%. It met our marks on 6 bond lengths in graphene's holes (1.2% off on average; 4 are EXAFS fits of N-doped carbon powders) and on adatoms' sites and magnetism (5 of 6 right, but not Co's site).", "known_errors": "The search can miss a lower path or minimum. A second one, with other random starts and twice the effort, moved 5 of 58 random cases' barriers by over 0.1 eV: one down by 0.4 eV (53%), and four up by 8 to 14%. Another learned potential led DFT to a barrier over 0.1 eV lower in 2 of 27 (by 4 to 5%), and to such a deeper minimum in 1 of 28 (by 7% of its binding). Cells about twice as large moved 10 barriers by 0.05 eV on average (1.5% of their mean, but 45% of the smallest), and their binding energies by up to 7%, though the cases that depend most on the k-mesh weren't among them. In 4 cases VASP, on the same structures, differed by up to 0.02 eV in the barrier (at most 8%) and up to 0.13 eV in the binding energy (29% of that one).", "definitions": "A minimum counts if the guest has pulled none of the sheet's atoms from its place and lies within 4.0 Å of the defect's axis, or else only where no other was found. A landing is the lowest such one that an atom dropped from that side relaxed into, which can lie within the sheet, or at which the proposed paths stopped at over 1.9 Å from the middle on that side, if the way from there has the same top. A barrier is the path's top over that landing, so it leaves out the energy to get away again afterwards. The binding energy is the free atom's and the empty sheet's, less that of the deepest minimum that counts, which needn't lie on the path. A height is over the sheet's middle plane, as that lies about the atom. The solid metal is bcc V.", "empty_sheet": {"cell": "Ti16S30", "unstrained_lattice_constant_A": 3.411, "faces_are_alike": true, "widest_straight_channel_radius_to_the_nuclei_A": 2.22, "cell_moment_muB": {"r²SCAN+rVV10": 4.0, "HSE06+rVV10": 4.0, "rev-vdW-DF2": 3.29, "RPBE": 3.78}, "work_function_of_the_upper_face_eV": 5.61, "about": "This is the lowest form that was found from starts near the plain cut. One whose atoms have hopped to other sites could be lower.", "largest_move_as_the_opening_relaxed_A": 0.51}, "free_atom_moment_muB": {"r²SCAN+rVV10": 5.0, "HSE06+rVV10": 5.0, "rev-vdW-DF2": 5.0, "RPBE": 5.0}, "outcome": "In r²SCAN+rVV10 the cell's moment is 1 μB at the upper landing and 5 at the top, so the barrier assumes that the spin changes freely on the way. In its deepest minimum the guest has opened a bond of the sheet, and pushed one S 1.9 Å from its site. That minimum still counts, as each atom keeps at least half of its bonds.", "energies": {"barrier_from_above_eV": {"r²SCAN+rVV10": 1.15, "HSE06+rVV10": 1.11, "rev-vdW-DF2": 0.9, "RPBE": 1.05}, "binding_energy_eV": {"r²SCAN+rVV10": 4.36, "HSE06+rVV10": 4.13, "rev-vdW-DF2": 4.83, "RPBE": 4.14}, "top_over_the_free_atom_eV": {"r²SCAN+rVV10": -3.12, "HSE06+rVV10": -2.96, "rev-vdW-DF2": -3.54, "RPBE": -2.83}, "top_over_the_deepest_minimum_eV": {"r²SCAN+rVV10": 1.24, "HSE06+rVV10": 1.17, "rev-vdW-DF2": 1.29, "RPBE": 1.31}, "deepest_minimum_over_the_solid_metal_eV": {"r²SCAN+rVV10": 0.55}, "top_over_the_solid_metal_eV": {"r²SCAN+rVV10": 1.79}, "deepest_minimum_over_an_adatom_on_the_perfect_sheet_eV": {"r²SCAN+rVV10": 0.34, "HSE06+rVV10": -0.06, "rev-vdW-DF2": 0.16, "RPBE": 0.27}, "top_over_an_adatom_on_the_perfect_sheet_eV": {"r²SCAN+rVV10": 1.58, "HSE06+rVV10": 1.1, "rev-vdW-DF2": 1.45, "RPBE": 1.58}}, "agreement": {"barrier_from_above": "The 4 functionals span 0.25 eV (22% of r²SCAN+rVV10's value), and agree on the sign.", "binding_energy": "The 4 functionals span 0.70 eV (16% of r²SCAN+rVV10's value), and agree on the sign.", "top_over_the_free_atom": "The 4 functionals span 0.71 eV (23% of r²SCAN+rVV10's value), and agree on the sign."}, "rates": {"about": "log₁₀ of the passages a second of an atom at the upper landing, by Arrhenius's law with an assumed, and not calculated, attempt frequency of 10¹³ per second. It leaves out getting away on the far side, and the atom's leaving by easier ways.", "at_100_C": {"r²SCAN+rVV10": -2.5, "HSE06+rVV10": -2.0, "rev-vdW-DF2": 0.8, "RPBE": -1.2, "spread_in_decades": 3.4}, "at_400_C": {"r²SCAN+rVV10": 4.4, "HSE06+rVV10": 4.7, "rev-vdW-DF2": 6.3, "RPBE": 5.1, "spread_in_decades": 1.9}}, "landing_from_above": {"height_A": 2.03, "nearest_neighbours_A": {"S": [2.39, 2.4, 2.51], "Ti": [2.82, 2.83]}, "guest_hirshfeld_moment_muB": 2.9, "guest_bader_charge_e": 1.03, "sheet_bonds_opened": ["S–Ti from 2.51 to 4.19 Å"], "sheet_bonds_made": ["S–Ti from 4.42 to 2.50 Å"], "largest_move_of_a_sheet_atom_A": 1.86, "cell_moment_muB": {"r²SCAN+rVV10": 1.02, "HSE06+rVV10": 1.0, "rev-vdW-DF2": 1.01, "RPBE": 1.04}, "work_function_of_the_upper_face_eV": 5.16}, "deepest_minimum": {"height_A": 1.23, "nearest_neighbours_A": {"S": [2.26, 2.31, 2.31, 2.42], "Ti": [2.63, 2.72, 2.91]}, "guest_hirshfeld_moment_muB": 1.68, "guest_bader_charge_e": 1.21, "sheet_bonds_opened": ["S–Ti from 2.48 to 3.72 Å", "S–Ti from 2.51 to 4.62 Å"], "sheet_bonds_made": ["S–Ti from 4.20 to 2.44 Å", "S–Ti from 4.40 to 2.46 Å"], "largest_move_of_a_sheet_atom_A": 1.88, "cell_moment_muB": {"r²SCAN+rVV10": 5.0, "HSE06+rVV10": 3.0, "rev-vdW-DF2": 2.54, "RPBE": 2.95}, "about_the_moments": "On so coarse a k-mesh a hybrid can give a sheet with little or no gap a false moment.", "work_function_of_the_upper_face_eV": 5.31}, "top_of_the_path": {"height_A": 0.37, "nearest_neighbours_A": {"S": [2.31, 2.41, 2.48, 2.6], "Ti": [2.81, 2.9, 2.99]}, "guest_hirshfeld_moment_muB": 2.3, "guest_bader_charge_e": 1.19, "sheet_bonds_opened": ["S–Ti from 2.51 to 3.34 Å"], "sheet_bonds_made": ["S–Ti from 3.79 to 2.59 Å"], "largest_move_of_a_sheet_atom_A": 1.23, "cell_moment_muB": {"r²SCAN+rVV10": 5.0, "HSE06+rVV10": 5.0, "rev-vdW-DF2": 4.9, "RPBE": 4.99}, "work_function_of_the_upper_face_eV": 5.44, "energy_of_bending_the_sheet_alone_eV": 2.56}, "lower_minimum_with_an_atom_of_the_sheet_out_of_its_place": {"under_the_deepest_that_counts_eV": 0.26, "height_A": 2.44, "from_the_axis_A": 2.64, "nearest_neighbours_A": {"S": [2.26, 2.27, 2.28], "Ti": [2.9, 3.12, 3.17]}, "sheet_bonds_opened": ["S–Ti from 2.43 to 4.50 Å", "S–Ti from 2.48 to 5.82 Å"], "sheet_bonds_made": ["S–Ti from 5.69 to 2.52 Å", "S–Ti from 4.20 to 2.47 Å"]}, "path": {"about": "From above to below, in r²SCAN+rVV10, without the finer mesh. Energies count from the landing from above, and the images' include the smearing's entropy.", "steps": [{"minimum_eV": 0.0, "height_A": 2.03, "nearest_neighbours_A": {"S": [2.39, 2.4, 2.51], "Ti": [2.82, 2.83]}}, {"hop": "a copy of another by symmetry", "top_eV": 0.36, "images_height_A": [2.03, 1.64, 1.22, 0.92, 0.62], "images_eV": [-0.01, 0.36, 0.16, 0.17, 0.16], "images_cell_moment_muB": [1.0, 1.0, 1.0, 0.1, 0.1]}, {"minimum_eV": 0.16, "height_A": 0.62, "nearest_neighbours_A": {"S": [2.42, 2.42, 2.43, 2.48, 2.49], "Ti": [2.56, 2.68, 3.06]}}, {"hop": "a copy of another by symmetry", "top_eV": 1.14, "images_height_A": [0.62, 0.81, 0.45, 0.21, 0.4, 0.37, -0.03, -0.01], "images_eV": [0.16, 0.17, 0.76, 0.48, 0.83, 1.15, 1.01, 1.03], "images_cell_moment_muB": [0.1, 0.5, 3.0, 1.1, 2.0, 5.0, 5.0, 5.0], "its_dips_relaxed": [{"minimum_eV": 0.44, "height_A": 0.0, "nearest_neighbours_A": {"S": [2.3, 2.45, 2.46, 2.5, 2.52], "Ti": [2.7, 2.88, 2.92]}}]}, {"minimum_eV": 1.03, "height_A": 0.01, "nearest_neighbours_A": {"S": [2.5, 2.5, 2.5, 2.5], "Ti": [2.59, 2.59, 3.3, 3.3]}}, {"hop": "climbed", "top_eV": 1.14, "images_height_A": [0.01, 0.03, -0.37, -0.4, -0.21, -0.45, -0.81, -0.62], "images_eV": [1.03, 1.01, 1.15, 0.83, 0.48, 0.76, 0.17, 0.16], "images_cell_moment_muB": [5.0, 5.0, 5.0, 2.0, 1.1, 3.0, 0.5, 0.1], "its_dips_relaxed": [{"minimum_eV": 0.44, "height_A": -0.0, "nearest_neighbours_A": {"S": [2.3, 2.45, 2.46, 2.5, 2.52], "Ti": [2.7, 2.88, 2.92]}}]}, {"minimum_eV": 0.16, "height_A": -0.62, "nearest_neighbours_A": {"S": [2.42, 2.42, 2.43, 2.48, 2.49], "Ti": [2.56, 2.68, 3.06]}}, {"hop": "climbed", "top_eV": 0.36, "images_height_A": [-0.62, -0.92, -1.22, -1.64, -2.03], "images_eV": [0.16, 0.17, 0.16, 0.36, -0.01], "images_cell_moment_muB": [0.1, 0.1, 1.0, 1.0, 1.0]}, {"minimum_eV": 0.0, "height_A": -2.03, "nearest_neighbours_A": {"S": [2.39, 2.4, 2.51], "Ti": [2.82, 2.83]}}], "crosses_this_far_from_the_axis_A": 0.0, "higher_paths_tops_eV": [1.28, 1.35]}, "structures": {"about": "Cartesian positions in Å, from r²SCAN+rVV10, of the guest and of 24 of the sheet's atoms about its way.", "cell": [[13.645, 0.0, 0.0], [-6.822, 11.817, 0.0], [0.0, 0.0, 17.0]], "empty": ["Ti -1.10 1.92 0.00", "S -0.89 3.58 1.48", "S -2.65 2.56 -1.48", "Ti 2.64 -4.57 0.00", "Ti 1.10 -1.92 0.00", "S 2.65 -2.56 1.48", "S 0.89 -3.58 -1.48", "Ti 2.85 1.65 -0.14", "S 4.23 0.52 1.38", "S 2.38 -0.47 -1.25", "Ti 0.89 4.48 -0.01", "S 2.57 3.41 1.38", "S 0.79 2.30 -1.25", "Ti 4.32 -1.47 -0.01", "S 4.27 -3.44 -1.43", "S 4.38 2.52 -1.50", "S -4.38 -2.52 1.50", "Ti -4.32 1.47 0.01", "S -2.38 0.47 1.25", "S -4.23 -0.52 -1.38", "Ti -0.89 -4.48 0.01", "Ti -2.85 -1.65 0.14", "S -0.79 -2.30 1.25", "S -2.57 -3.41 -1.38"], "landing_from_above": ["V 1.81 -0.17 1.63", "Ti -1.14 1.68 0.23", "S -0.86 3.47 1.57", "S -2.66 2.43 -1.24", "Ti 2.55 -4.59 -0.07", "Ti 1.36 -1.75 -0.68", "S 2.52 -2.41 1.22", "S 0.83 -3.72 -1.64", "Ti 2.73 1.54 -0.42", "S 4.11 0.43 1.29", "S 2.80 -0.47 -1.85", "Ti 0.87 4.42 0.00", "S 2.49 3.19 1.33", "S 0.65 2.27 -1.28", "Ti 4.44 -1.54 -0.19", "S 4.33 -3.56 -1.47", "S 4.42 2.52 -1.56", "S -4.35 -2.52 1.64", "Ti -4.44 1.54 0.28", "S -2.70 0.61 1.73", "S -4.23 -0.47 -1.20", "Ti -0.86 -4.80 -0.14", "Ti -2.88 -1.34 0.37", "S -0.35 -0.68 0.46", "S -2.42 -3.23 -1.03"], "deepest_minimum": ["V 0.64 1.97 1.15", "Ti -1.39 1.72 -0.51", "S -1.10 3.40 1.21", "S -2.84 2.86 -1.91", "Ti 2.55 -4.53 0.03", "Ti 0.94 -1.80 0.39", "S 2.62 -2.56 1.64", "S 0.73 -3.40 -1.20", "Ti 2.90 1.49 -0.30", "S 4.24 0.56 1.36", "S 2.28 -0.58 -1.18", "Ti 0.80 4.60 -0.08", "S 2.50 3.34 1.31", "S 0.74 2.29 -1.24", "Ti 4.18 -1.47 0.04", "S 4.18 -3.43 -1.39", "S 4.35 2.56 -1.65", "S -4.36 -2.43 1.64", "Ti -4.55 1.79 -0.39", "S -0.57 0.01 1.13", "S -3.06 -0.02 -0.89", "Ti -0.91 -4.60 0.22", "Ti -2.46 -1.82 0.56", "S -0.78 -2.83 1.84", "S -2.55 -3.33 -1.13"], "top_of_the_path": ["V 0.54 -0.15 0.26", "Ti -1.25 2.11 0.47", "S -0.95 3.82 1.86", "S -2.62 2.57 -1.23", "Ti 2.53 -4.70 0.02", "Ti 1.68 -2.40 -0.97", "S 2.44 -2.44 1.28", "S 0.91 -4.21 -2.11", "Ti 2.93 1.65 0.12", "S 4.28 0.52 1.60", "S 2.49 -0.27 -1.28", "Ti 0.79 4.69 0.29", "S 2.58 3.50 1.53", "S 0.65 2.04 -0.73", "Ti 4.30 -1.43 0.15", "S 4.06 -3.34 -1.38", "S 4.34 2.51 -1.36", "S -4.21 -2.45 1.37", "Ti -4.48 1.56 -0.01", "S -1.79 0.12 1.36", "S -4.20 -0.44 -1.40", "Ti -0.79 -4.50 -0.47", "Ti -2.74 -1.68 -0.14", "S -0.40 -2.25 0.25", "S -2.69 -3.49 -1.64"]}, "run_times": ["relaxation with r²SCAN+rVV10 in our DFT code (3 atoms): 6 s on 8 vCPUs (AMD EPYC).", "starting structures, relaxed by the learned potential PET-MAD-S 1.6 (46 atoms): 52 s on 4 vCPUs (AMD EPYC).", "r²SCAN+rVV10 relaxations in our DFT code, with searches for lower electronic states, 31 runs (46 to 47 atoms): 158 to 2,394 s each on 16 vCPUs (AMD EPYC, AMD EPYC 9755, Intel Xeon, Intel Xeon 6975P-C).", "a search for resting places and paths, by the learned potential PET-MAD-S 1.6 (47 atoms): 1,559 s on 8 vCPUs (AMD EPYC).", "r²SCAN+rVV10 climbing elastic band in our DFT code, with a search for lower electronic states at its top, 11 runs (47 atoms): 1,115 to 2,881 s each on 16 vCPUs (AMD EPYC, Intel Xeon, Intel Xeon 6975P-C).", "single points in our DFT code, with searches for lower electronic states, by r²SCAN+rVV10, rev-vdW-DF2, RPBE, 7 runs (1 to 47 atoms): 229 to 1,033 s each on 16 vCPUs (AMD EPYC, AMD EPYC 9755, Intel Xeon, Intel Xeon 6975P-C).", "HSE06+rVV10 single point in our DFT code, started from r²SCAN+rVV10's, with searches for lower electronic states, 3 runs (47 atoms): 46 to 83 s each on one H100.", "single points in our DFT code, with searches for lower electronic states, by r²SCAN+rVV10 (46 atoms): 449 s on 16 vCPUs (AMD EPYC 9755).", "HSE06+rVV10 single point in our DFT code, started from r²SCAN+rVV10's, with searches for lower electronic states, 2 runs (1 to 46 atoms): 19 to 54 s each on one H200.", "r²SCAN+rVV10 relaxation of the solid metal in our DFT code (1 atoms): 21 s on 8 vCPUs (AMD EPYC)."]}